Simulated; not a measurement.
{"formula": "Cr2FePd9", "space_group": "P4/mmm", "property": "magnetic moments under pressure", "method": {"name": "r²SCAN, from cells of slightly less and more volume with the shape and atoms relaxed, at 0 K", "program": "dft", "known_error": "In our tests of r²SCAN on three strongly magnetic metals, the net moment's fall with pressure was within 12% of the measured one in two of them, but three times too small in YFe₂, and in 29 crystals whose d ln m/d ln V was 1 or more, another meta-GGA found no magnetic order in half, and typically differed by a factor of two in the rest."}, "notes": ["The remaining notes are on the crystal's structure and ground state.", "r²SCAN puts the magnetic metals Cr, Fe and Co too low in energy beside many of their compounds, so one that has been made can seem unstable, most of all where that element is among its competing phases.", "r²SCAN can give a metal moments that are too large, or that the real one lacks, and can choose the wrong order."], "values": {"log_moment_slope_with_log_volume": 0.47, "hydrostatic_bulk_modulus_GPa": 172}, "structure": {"cell": {"a": 3.892, "c": 11.599}, "sites": [["Cr", "2g", 0, 0, 0.3325], ["Fe", "1a", 0, 0, 0], ["Pd", "1c", 0.5, 0.5, 0], ["Pd", "2e", 0, 0.5, 0.5], ["Pd", "2h", 0.5, 0.5, 0.3315], ["Pd", "4i", 0, 0.5, 0.1632]], "relaxed_in": "r²SCAN", "starting_structure": "a calculated one from the Alexandria database"}, "ground_state": {"method": "r²SCAN", "program": "dft", "energy_above_hull_meV_per_atom": 6, "magnetic_order": "antiferromagnetic"}, "notes_on_the_results": {"notes": ["With 2% less and more volume (steps of 0.02 in ln V), and the shape and atoms relaxed, in the same magnetic order, the pressure changes by +3.62 and −3.26 GPa, which is a bulk modulus of 172 GPa. Each 1% of volume changes a by 0.34% and c by 0.33%.", "The integral of the spin density's size, which is 0.99 μB per atom, changes by −0.96% when squeezed and by +0.93% when stretched, so d ln m/d ln V is 0.47."]}, "run_times": {"this_property": ["r²SCAN relaxation in a fixed cell, 7 runs (24 atoms, 243 k-points, spin-polarised): from 26 s (2 steps) to 72 s (3 steps) on 16 vCPUs, summing to 5.9 min."]}}